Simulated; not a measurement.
{"formula": "Sr2Rh3Ir", "space_group": "R-3m", "property": "Mössbauer parameters", "of": {"nucleus": "193Ir"}, "method": {"name": "r²SCAN", "program": "our DFT code", "known_error": "In our tests its isomer shifts missed 7 measured ones by 0.12 mm/s on average, of a range of 2.5, but none was in an alloy."}, "notes": ["The parameters are for atoms at rest. They are calculated with harder PAW data than usual. Velocities are for the γ ray of 73 keV. The splitting has the sign of eQVzz, for the ground level's tabulated quadrupole moment Q of +751 mb (Stone, IAEA, INDC(NDS)-0833, 2021).", "The hyperfine field rests on the calculated magnetic order, leaves out its orbital and dipolar parts, which can be as large, and isn't given as a value. It has hardly been tested at this nucleus, and may be several times off.", "The isomer shift is against Ir metal, from the density at the nucleus by a straight line that is fitted to the measured shifts of 7 sites. So few sites make the known error itself unsure, and five of them are complex ions, which we calculated in salts of our own choice. We have compared this nucleus's splitting with measurement in only one oxide, where they agreed.", "Spin–orbit coupling is left out, which can move the gradients at and beside Ir. In our tests it moved some heavy elements' by next to nothing, and Bi's in Bi₂Se₃ by over half.", "The gradients are those of the magnetic state, whose order, uneven filling of the orbitals or slight distortion can give a site a gradient or an asymmetry that the structure's symmetry forbids.", "In our repeats, our DFT code's and VASP's largest splittings of this nucleus differed by over a quarter in 8 of 34 crystals.", "The remaining notes are on the crystal's structure and ground state.", "The magnetic orders were compared without spin–orbit coupling, which is strong on Ir, and can change which is lowest."], "caution": "The crystal's structure or ground state is in some doubt; see the notes after the results.", "values": {"sites": {"Ir": {"isomer_shift_mm_per_s": 1.66, "contact_hyperfine_field_T": null}}}, "structure": {"cell": {"a": 5.49, "c": 13.092}, "sites": [["Sr", "6c", 0, 0, 0.3744], ["Rh", "9d", 0.5, 0, 0.5], ["Ir", "3a", 0, 0, 0]], "relaxed_in": "r²SCAN", "starting_structure": "a calculated one from the Alexandria database"}, "ground_state": {"method": "r²SCAN", "program": "our DFT code", "energy_above_hull_meV_per_atom": 7, "magnetic_order": "ferromagnetic", "kind_of_order_is_decided_in_this_method": false}, "notes_on_the_results": {"notes": ["At Ir the calculation gives a contact hyperfine field of −7.5 T, counted as positive along the crystal's net spin moment.", "By Löwdin's projections, Ir's d orbitals hold 7.96 electrons, and dxy + dx²−y² − (dxz + dyz)/2 − dz² is +0.31, with z along the axis of Vzz. These counts move charge from anions to cations, so they compare only between sites with like neighbours, and to about 0.03 electron. A positive imbalance makes Vzz more positive, but uneven p orbitals, which aren't counted, often outweigh it.", "The remaining notes are on the crystal's structure and ground state.", "The magnetic order is undecided, since the lowest states are too close to rank with confidence. DFT often gives a metal weak moments that the real one lacks, so this one's may not be real.", "Spin–orbit coupling takes the ground state's largest spin moment from 0.35 to 0.24 μB."]}, "run_times": {"this_property": ["Our DFT code, r²SCAN single point with electric field gradients, 2 runs (6 atoms, spin-polarised, 800 eV cutoff): 76 s (12×12×12 k-mesh) and 86 s (15×15×15 k-mesh) on 16 vCPUs (AMD EPYC).", "Our DFT code, r²SCAN single point (6 atoms, 9×9×9 k-mesh, spin-polarised): 44 s on 4 vCPUs (AMD EPYC).", "Together these used 46 vCPU-minutes."]}}